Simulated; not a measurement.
{"material": "amorphous MgAl₂O₄", "defect": "Os in place of Mg", "method": "These results are calculated by density functional theory, in the hybrid HSE06 unless a key names another functional. The film is modelled by 6 periodic cells, with no surface, which were chosen from 8 for a low energy and a wide gap. First the learned potential PET-MAD-S 1.6 quenched them from the melt at about 60 K/ps, with springs to keep hot anions from pairing. r²SCAN then aged each by keeping whichever of over 100 local disturbances lowered it, and r²SCAN+rVV10 relaxed it to zero stress. Plain r²SCAN then relaxed its atoms once more. Each site is a random Mg atom of a cell. The film only relaxes about the defect, and isn't melted or annealed with it, so an impurity that was there during growth may be bonded otherwise. Our plane-wave PAW DFT code relaxed each charge at fixed volume and spin, first in r²SCAN (500 eV) from distorted starts and from the neighbouring charges' structures, and then in HSE06 (450 eV) from the best of those, at the k-point (¼, ¼, ¼), with Γ too for the band edges. Spin–orbit coupling and zero-point motion are left out. Charged cells have Kumagai and Oba's correction, and vertical levels that of Gake et al., both in our own code, with the film's dielectric constants from perturbation theory in r²SCAN, at Γ in one to three of its cells.", "known_error": "In our tests, mostly on vacancies, H and main-group guests in oxides and nitrides, a site's thermodynamic level in HSE06 moved by 0.05 eV in VASP at the same structures (root mean square), by 0.2 in a cell four times as large, and by 0.2 with 60% more starts, which moved a mean of six sites by 0.1. Most hardly moved, and a few by 1 eV or more. Those starts moved HSE06's vertical levels by 0.4 eV, and formation energies in both HSE06 and r²SCAN by 0.2, apart from two sites in Si₃N₄. Where we compared them, HSE06's gaps of such cells lay from about 1.5 eV under measured ones (SiO₂ and AlN) to about 1 over (Nb₂O₅), so whether a level near an edge is in a real film's gap isn't settled.", "check_against_measurements": "In HSE06, eleven vertical levels in amorphous oxides were 0.9 eV from measured absorption, photoemission and detrapping energies (root mean square), which misses our bar of 0.6, though an absorption also has the attraction that these leave out. The error in a change was 1.2 eV, against 2.1 for predicting none. HSE06's thermodynamic levels in two silicate glasses failed against redox potentials in melts: under 80% of pairs were in order, and changes were worse than predicting none. A melt compensates each charge and these cells don't, and the errors follow the defect's charge, by about 1 eV for each unit.", "definitions": "A level is the Fermi level at which two relaxed charges are equal in energy, whatever barrier lies between them. A vertical level keeps the atoms of its first charge, and has no attraction between electron and hole. Each method's edges are its own highest filled and lowest empty levels of the same cell with nothing added. They can be tail states, and they and the film's own traps can lie on the miscoordinated atoms that a fast quench leaves. U is the level at which a charge gains an electron less that at which it loses one. It is given only at sites where every carrier is on or beside the defect, and the spin on the Os changes in both steps with no bond between anions made or broken, so its mean needn't be the difference of the mean levels. A carrier counts as spread if under about half of it lies in a sphere of 15 atoms' volume. So small a cell can't hold a shallow, hydrogen-like state. A state with no unpaired electron is spin-restricted. Each method has its own state of each charge, which is the lowest that it found, except that one with a spread carrier has to be 0.7 eV lower to count, and one with a carrier trapped elsewhere 0.5 eV. Charges that weren't tried can be lower, as the film itself can trap further carriers. A bond is any contact within 0.45 Å of the covalent radii's sum that no third atom bridges at over 80°. Formation energies have the Fermi level at the method's own valence edge, and exchange atoms with hcp Os and hcp Mg. They leave out what the glass itself gained, where undoing the defect shows a gain. If the Os held all the change, its formal valence would be the charge plus 2. An atom's spin or share is that in its Voronoi cell.", "charges_tried": ["+3", "+2", "+1", "0", "−1"], "charges_left_out_as_too_large_for_the_cell": ["+4"], "site": "3 of 6", "place_angstrom": [2.66, 8.81, 10.04], "bonds_of_the_Mg_that_was_there_in_r2scan": "O at 1.96, O at 1.97, O at 1.99, O at 2.01, O at 2.11 Å", "the_host_cells_atoms_by_number_of_bonds_in_r2scan": {"Al": {"4": 21, "5": 7, "6": 2}, "Mg": {"4": 1, "5": 12, "6": 2}, "O": {"2": 1, "3": 33, "4": 24, "5": 2}}, "structure_before_relaxing_made_from_the_r2scan_host": {"lattice_angstrom": [[10.257, -0.256, -0.118], [-0.259, 10.876, 0.151], [-0.118, 0.155, 10.275]], "positions_angstrom": {"Al1": [0.08, 9.85, 8.34], "Al2": [6.68, 8.64, 2.42], "Al3": [3.93, 1.21, 4.32], "Al4": [9.48, 2.02, 6.4], "Al5": [6.28, 7.71, 5.24], "Al6": [9.36, 8.42, 5.81], "Al7": [4.27, 3.64, 5.58], "Al8": [3.64, 8.59, 7.14], "Al9": [1.14, 7.04, 7.9], "Al10": [1.78, 1.08, 2.44], "Al11": [5.8, 4.53, 0.41], "Al12": [5.27, 0.43, 6.73], "Al13": [1.16, 3.9, 8.46], "Al14": [3.77, 10.62, 1.13], "Al15": [3.07, 3.81, 2.87], "Al16": [6.64, 5.72, 3.09], "Al17": [9.56, 0.28, 4.12], "Al18": [2.87, 5.58, 10.23], "Al19": [6.79, 10.56, 4.98], "Al20": [8.69, 4.76, 9.25], "Al21": [5.14, 2.03, 1.68], "Al22": [5.71, 8.4, 9.66], "Al23": [9.44, 7.4, 2.66], "Al24": [7.99, 2.78, 1.18], "Al25": [7.28, 2.84, 4.12], "Al26": [9.57, 4.56, 3.01], "Al27": [2.18, 1.19, 9.65], "Al28": [8.18, 6.97, 7.84], "Al29": [7.14, -0.04, 0.46], "Al30": [7.73, 10.25, 8.13], "Mg31": [1.93, 0.37, 6.34], "Mg32": [3.72, 7.47, 2.18], "Mg33": [9.62, 1.3, 9.29], "Mg34": [0.47, 7.15, 0.47], "Mg35": [3.81, 6.49, 5.07], "Mg36": [9.17, 4.87, 5.99], "Mg37": [5.04, 6.29, 7.92], "Mg38": [1.63, 9.12, 3.28], "Mg39": [6.68, 3.42, 6.85], "Mg40": [9.62, 10.1, 1.17], "Mg41": [0.87, 3.24, 1.13], "Mg42": [4.36, 3.18, 8.61], "Mg43": [1.13, 6.76, 5.01], "Mg44": [1.37, 3.26, 5.03], "O45": [3.25, 1.27, 1.29], "O46": [4.48, 5.37, 9.58], "O47": [2.63, 7.43, 3.85], "O48": [1.04, 8.44, 9.01], "O49": [4.62, 4.54, 7.04], "O50": [3.19, 4.61, 4.5], "O51": [8.31, 3.09, 5.68], "O52": [8.67, 1.04, 7.57], "O53": [1.17, 0.63, 8.26], "O54": [7.57, 4.23, 0.18], "O55": [0.3, 1.49, 5.36], "O56": [2.46, 2.87, 9.02], "O57": [6.73, 2.59, 2.36], "O58": [9.47, 3.14, 2.0], "O59": [7.78, 7.21, 5.97], "O60": [6.44, 10.02, 9.43], "O61": [7.67, 7.18, 2.67], "O62": [0.44, 3.57, 6.93], "O63": [4.27, 2.52, 3.14], "O64": [5.5, 8.2, 1.16], "O65": [8.5, 9.8, 5.03], "O66": [2.54, 6.92, 0.66], "O67": [5.88, 3.38, 5.03], "O68": [8.71, 8.76, 7.62], "O69": [2.98, 9.26, 1.77], "O70": [1.73, 5.55, 8.79], "O71": [5.24, 2.89, 0.17], "O72": [3.17, 2.18, 5.63], "O73": [6.64, 7.19, 8.77], "O74": [5.64, 0.32, 1.32], "O75": [7.9, 4.92, 7.66], "O76": [9.32, 6.39, 9.23], "O77": [0.14, 8.65, 1.71], "O78": [5.43, 0.59, 4.91], "O79": [5.48, 1.95, 7.55], "O80": [5.45, 5.27, 1.91], "O81": [2.43, 11.02, 3.89], "O82": [-0.14, 8.08, 4.34], "O83": [3.36, -0.14, 9.6], "O84": [0.92, 1.26, 0.61], "O85": [2.45, 7.29, 6.71], "O86": [10.0, 3.5, 9.45], "O87": [0.29, 0.18, 2.87], "O88": [7.74, 9.83, 1.75], "O89": [5.58, 6.46, 4.23], "O90": [3.52, 10.31, 6.87], "O91": [0.55, 9.61, 6.58], "O92": [10.09, 6.56, 6.64], "O93": [2.58, 4.32, 1.26], "O94": [8.13, 1.36, 0.19], "O95": [7.96, 1.1, 4.1], "O96": [-0.27, 6.12, 2.09], "O97": [4.14, 8.21, 8.82], "O98": [6.49, 10.28, 6.78], "O99": [9.13, 10.2, 9.5], "O100": [7.89, 4.6, 3.61], "O101": [4.93, 7.65, 6.36], "O102": [0.27, 4.95, 4.59], "O103": [1.63, 2.76, 3.06], "O104": [6.18, 9.08, 4.08], "Os105": [2.66, 8.81, 10.04]}}, "gap_in_hse06_ev": 5.14, "gap_in_r2scan_ev": 4.09, "levels": [{"charges": "+3/+2", "above_valence_edge_in_hse06_ev": 0.9, "below_conduction_edge_in_hse06_ev": 4.24, "above_valence_edge_in_r2scan_ev": 0.21}, {"charges": "+2/+1", "above_valence_edge_in_hse06_ev": 2.21, "below_conduction_edge_in_hse06_ev": 2.93, "above_valence_edge_in_r2scan_ev": 1.47}, {"charges": "+1/0", "above_valence_edge_in_hse06_ev": 3.14, "below_conduction_edge_in_hse06_ev": 2.0, "above_valence_edge_in_r2scan_ev": 2.37}, {"charges": "0/−1", "above_valence_edge_in_hse06_ev": 4.23, "below_conduction_edge_in_hse06_ev": 0.91, "above_valence_edge_in_r2scan_ev": 3.35}], "vertical_levels": [{"from_charge": "+3", "to_charge": "+2", "above_valence_edge_in_hse06_ev": 2.2, "below_conduction_edge_in_hse06_ev": 2.94}, {"from_charge": "+2", "to_charge": "+3", "above_valence_edge_in_hse06_ev": -0.22, "below_conduction_edge_in_hse06_ev": 5.35, "notes_on_hse06": ["Here it lies within the valence band."]}, {"from_charge": "+2", "to_charge": "+1", "above_valence_edge_in_hse06_ev": 3.53, "below_conduction_edge_in_hse06_ev": 1.61}, {"from_charge": "+1", "to_charge": "+2", "above_valence_edge_in_hse06_ev": 0.7, "below_conduction_edge_in_hse06_ev": 4.44}, {"from_charge": "+1", "to_charge": "0", "above_valence_edge_in_hse06_ev": 4.44, "below_conduction_edge_in_hse06_ev": 0.7}, {"from_charge": "0", "to_charge": "+1", "above_valence_edge_in_hse06_ev": 1.83, "below_conduction_edge_in_hse06_ev": 3.31}, {"from_charge": "0", "to_charge": "−1", "above_valence_edge_in_hse06_ev": 5.74, "below_conduction_edge_in_hse06_ev": -0.6, "notes_on_hse06": ["Here it lies within the conduction band."]}, {"from_charge": "−1", "to_charge": "0", "above_valence_edge_in_hse06_ev": 2.85, "below_conduction_edge_in_hse06_ev": 2.29}], "u_by_charge_in_hse06_ev": {"+2": 1.32, "+1": 0.93, "0": 1.09}, "states_in_hse06": [{"charge": "+3", "unpaired_electrons": 3, "carriers": "on or beside the defect", "lowest_of_the_charges_tried_at_fermi_levels": "below 0.90 eV", "formation_energy_in_r2scan_ev": 4.36, "correction_included_in_hse06_ev": 2.58, "bonds_of_the_added_Os": "O at 1.86, O at 1.90, O at 1.90, O at 1.98, O at 1.98, O at 2.29 Å", "atoms_with_most_spin": [{"atom": "Os105", "spin": 2.02}, {"atom": "O66", "spin": 0.24, "from_the_added_atom_angstrom": 1.9, "bonds": "Al at 1.77, Os at 1.86, Mg at 2.14 Å"}, {"atom": "O83", "spin": 0.22, "from_the_added_atom_angstrom": 1.9, "bonds": "Al at 1.85, Al at 1.88, Os at 1.90 Å"}, {"atom": "O69", "spin": 0.17, "from_the_added_atom_angstrom": 1.9, "bonds": "Al at 1.81, Os at 1.90, Mg at 2.13, Mg at 2.15 Å"}], "other_minima": [{"uncorrected_energy_over_this_in_hse06_ev": 0.36, "unpaired_electrons": 1}], "unpaired_electrons_tried_in_either_method": [1, 3], "starts": {"HSE06": 3, "r²SCAN": 18}, "largest_force_ev_per_angstrom": 0.047, "relaxed_positions_of_atoms_that_moved_over_0.15_angstrom": {"Al2": [6.88, 8.66, 2.53], "Al3": [4.04, 1.11, 4.18], "Al5": [6.2, 7.64, 5.36], "Al6": [9.68, 8.52, 5.74], "Al7": [4.26, 3.43, 5.59], "Al8": [3.6, 8.44, 7.32], "Al9": [1.02, 6.97, 7.79], "Al12": [5.2, 0.29, 6.71], "Al14": [3.62, 10.64, 1.56], "Al18": [2.87, 5.42, 10.12], "Al20": [8.45, 4.65, 9.14], "Al22": [5.67, 8.42, 9.84], "Al23": [9.7, 7.46, 2.55], "Al27": [2.12, 1.32, 9.77], "Al28": [8.06, 7.24, 7.88], "Mg31": [2.03, 0.49, 6.5], "Mg32": [4.24, 7.09, 2.55], "Mg33": [9.51, 1.4, 9.3], "Mg34": [0.28, 6.78, 0.26], "Mg35": [3.84, 6.19, 5.39], "Mg36": [8.77, 5.14, 5.68], "Mg37": [5.58, 5.85, 7.79], "Mg38": [1.98, 8.95, 3.47], "Mg39": [6.83, 2.87, 6.93], "O45": [3.21, 1.41, 1.11], "O47": [2.85, 7.26, 3.98], "O49": [4.33, 4.55, 6.93], "O50": [3.17, 4.43, 4.5], "O52": [8.57, 1.18, 7.55], "O54": [7.61, 4.36, 0.35], "O59": [7.52, 6.82, 6.2], "O61": [7.91, 7.23, 2.75], "O64": [5.71, 8.13, 1.33], "O66": [2.38, 6.73, 0.64], "O67": [5.89, 3.13, 5.14], "O69": [3.3, 8.88, 1.8], "O70": [1.57, 5.57, 8.83], "O72": [3.18, 1.93, 5.51], "O75": [7.26, 4.54, 7.89], "O76": [9.2, 6.25, 8.91], "O77": [0.48, 8.6, 1.36], "O78": [5.41, 0.38, 4.9], "O79": [5.28, 1.81, 7.55], "O81": [2.79, 10.88, 3.31], "O82": [0.18, 8.2, 4.18], "O83": [2.88, -0.34, 10.04], "O90": [3.51, 10.16, 7.02], "O91": [0.7, 9.72, 6.63], "O92": [10.07, 6.75, 6.39], "O97": [3.86, 8.37, 9.23], "O101": [4.94, 7.53, 6.58], "O104": [6.28, 8.99, 4.18], "Os105": [2.31, 8.68, 10.42]}}, {"charge": "+2", "unpaired_electrons": 2, "carriers": "on or beside the defect", "lowest_of_the_charges_tried_at_fermi_levels": "above 0.90 eV and below 2.21 eV", "formation_energy_in_r2scan_ev": 4.57, "correction_included_in_hse06_ev": 1.25, "bonds_of_the_added_Os": "O at 1.90, O at 1.92, O at 1.95, O at 1.97, O at 2.02 Å", "atoms_with_most_spin": [{"atom": "Os105", "spin": 1.44}, {"atom": "O83", "spin": 0.17, "from_the_added_atom_angstrom": 1.9, "bonds": "Al at 1.85, Al at 1.89, Os at 1.92 Å"}], "other_minima": [{"uncorrected_energy_over_this_in_hse06_ev": 0.14, "unpaired_electrons": 4}], "unpaired_electrons_tried_in_either_method": [0, 2, 4], "starts": {"HSE06": 2, "r²SCAN": 13}, "largest_force_ev_per_angstrom": 0.034, "relaxed_positions_of_atoms_that_moved_over_0.15_angstrom": {"Al14": [3.66, 10.74, 1.59], "Al21": [5.23, 2.15, 1.65], "Mg31": [1.96, 0.43, 6.47], "Mg32": [3.94, 7.2, 2.25], "Mg36": [8.95, 5.02, 5.84], "Mg37": [5.23, 6.13, 7.85], "O45": [3.15, 1.44, 1.15], "O48": [1.17, 8.38, 8.95], "O53": [1.29, 0.57, 8.37], "O69": [3.13, 9.07, 1.77], "O72": [3.18, 2.05, 5.54], "O81": [2.79, 10.96, 3.37], "O83": [3.38, -0.17, 9.88], "O87": [0.42, 0.09, 2.94], "O97": [4.0, 8.36, 8.87], "Os105": [2.67, 8.85, 10.21]}}, {"charge": "+1", "unpaired_electrons": 3, "carriers": "on or beside the defect", "lowest_of_the_charges_tried_at_fermi_levels": "above 2.21 eV and below 3.14 eV", "formation_energy_in_r2scan_ev": 6.04, "correction_included_in_hse06_ev": 0.44, "bonds_of_the_added_Os": "O at 1.97, O at 1.98, O at 1.99, O at 2.02, O at 2.32 Å", "atoms_with_most_spin": [{"atom": "Os105", "spin": 2.25}, {"atom": "O83", "spin": 0.17, "from_the_added_atom_angstrom": 2.0, "bonds": "Al at 1.79, Al at 1.86, Os at 1.97 Å"}, {"atom": "O97", "spin": 0.14, "from_the_added_atom_angstrom": 2.3, "bonds": "Al at 1.78, Al at 1.80, Mg at 2.29, Os at 2.32 Å"}, {"atom": "O69", "spin": 0.12, "from_the_added_atom_angstrom": 2.0, "bonds": "Al at 1.72, Os at 1.99, Mg at 2.05, Mg at 2.12 Å"}], "other_minima": [{"uncorrected_energy_over_this_in_hse06_ev": 0.01, "unpaired_electrons": 1}], "unpaired_electrons_tried_in_either_method": [1, 3, 5], "starts": {"HSE06": 2, "r²SCAN": 15}, "largest_force_ev_per_angstrom": 0.018, "relaxed_positions_of_atoms_that_moved_over_0.15_angstrom": {"Mg32": [3.9, 7.34, 2.22], "Mg34": [0.32, 7.1, 0.47], "O69": [3.16, 9.21, 1.82], "Os105": [2.48, 8.91, 10.24]}}, {"charge": "0", "unpaired_electrons": 0, "carriers": "on or beside the defect", "lowest_of_the_charges_tried_at_fermi_levels": "above 3.14 eV and below 4.23 eV", "formation_energy_in_r2scan_ev": 8.41, "bonds_of_the_added_Os": "O at 1.99, O at 2.05, O at 2.10, O at 2.12, O at 2.20 Å", "other_minima": [{"uncorrected_energy_over_this_in_hse06_ev": 0.12, "unpaired_electrons": 2}], "unpaired_electrons_tried_in_either_method": [0, 2, 4], "starts": {"HSE06": 3, "r²SCAN": 14}, "largest_force_ev_per_angstrom": 0.02, "relaxed_positions_of_atoms_that_moved_over_0.15_angstrom": {"Al14": [3.86, 10.64, 1.0], "O48": [1.11, 8.39, 8.88], "O69": [3.17, 9.28, 1.85], "O83": [3.5, 0.06, 9.44], "Os105": [2.64, 8.92, 10.25]}}, {"charge": "−1", "unpaired_electrons": 1, "carriers": "on or beside the defect", "lowest_of_the_charges_tried_at_fermi_levels": "above 4.23 eV", "formation_energy_in_r2scan_ev": 11.76, "correction_included_in_hse06_ev": 0.0, "bonds_of_the_added_Os": "O at 2.06, O at 2.07, O at 2.08, O at 2.21, O at 2.35 Å", "atoms_with_most_spin": [{"atom": "Os105", "spin": 0.78}], "other_minima": [{"uncorrected_energy_over_this_in_hse06_ev": 0.52, "unpaired_electrons": 3}], "unpaired_electrons_tried_in_either_method": [1, 3, 5], "starts": {"HSE06": 2, "r²SCAN": 13}, "largest_force_ev_per_angstrom": 0.013, "relaxed_positions_of_atoms_that_moved_over_0.15_angstrom": {"Al8": [3.58, 8.59, 6.95], "Al14": [3.87, 10.64, 0.93], "Al22": [5.42, 8.49, 9.78], "Al28": [8.02, 7.05, 7.96], "Mg32": [3.73, 7.64, 2.13], "O64": [5.6, 8.05, 1.34], "O69": [2.85, 9.45, 1.76], "O73": [6.47, 7.3, 8.82], "O76": [9.17, 6.44, 9.29], "O83": [3.57, 0.2, 9.35], "O85": [2.42, 7.27, 6.54], "O97": [4.0, 8.09, 8.57], "Os105": [2.9, 8.98, 10.08]}}]}